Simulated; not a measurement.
{"formula": "YCuMnTe3", "space_group": "Cmcm", "property": "band gap and magnetic moments under pressure", "method": {"name": "r²SCAN+rVV10, from cells of slightly less and more volume with the shape and atoms relaxed, at 0 K", "program": "dft", "known_error": "In our tests of r²SCAN on nine mostly stiff crystals without moments, the gap's dE/d ln V was on average 1.0 eV from the measured one and its dE/dP 7 meV per GPa, though a soft crystal's error per GPa can be many times that, and those tests say nothing of a magnet's slopes."}, "notes": ["Its molecules, chains or layers are only weakly bound to one another, so the modulus, and any slope per GPa, is rough.", "The remaining notes are on the crystal's structure and ground state.", "The ground state's two gaps alone don't show whether spin–orbit coupling has inverted the bands.", "Without a U, the gap in r²SCAN+rVV10 of a compound with moments on an open d shell can be several times too narrow.", "With spin–orbit coupling a gap in r²SCAN+rVV10 is usually too narrow, unless the bands are inverted, so it needn't be nearer the real one than the gap without.", "r²SCAN+rVV10 can choose the wrong magnetic order, or give one to a crystal that really has none."], "caution": "Some of these results are doubtful; see the notes after them.", "values": {"gap_slope_with_pressure_meV_per_GPa": -33.9, "gap_slope_with_log_volume_eV": 0.73, "least_direct_gap_slope_with_log_volume_eV": 0.74, "log_moment_slope_with_log_volume": 0.06, "hydrostatic_bulk_modulus_GPa": 21.6}, "structure": {"cell": {"a": 4.131, "b": 14.502, "c": 11.302}, "sites": [["Y", "4a", 0, 0, 0], ["Cu", "4c", 0, 0.479, 0.25], ["Mn", "4c", 0, 0.8669, 0.25], ["Te", "4c", 0, 0.0857, 0.25], ["Te", "8f", 0, 0.3527, 0.0742]], "relaxed_in": "r²SCAN+rVV10", "starting_structure": "a calculated one from the Open Quantum Materials Database"}, "ground_state": {"method": "r²SCAN+rVV10", "program": "dft", "energy_above_hull_meV_per_atom": 83, "band_gap_eV": 0.37, "band_gap_with_spin_orbit_eV": 0.22, "magnetic_order": "antiferromagnetic"}, "notes_on_the_results": {"notes": ["With 1% less and more volume (steps of 0.01 in ln V), and the shape and atoms relaxed, in the same magnetic order, the pressure changes by +0.23 and −0.20 GPa, which is a bulk modulus of 21.6 GPa. Each 1% of volume changes a by 0.14%, b by 0.68% and c by 0.18%.", "The r²SCAN+rVV10 gap changes by −7 meV when squeezed and by +8 meV when stretched, so dE/d ln V is 0.73 eV and dE/dP is −33.9 meV per GPa.", "The least direct gap changes by −7 meV when squeezed and by +8 meV when stretched, so its dE/d ln V is 0.74 eV and its dE/dP is −34.1 meV per GPa.", "The integral of the spin density's size, which is 0.83 μB per atom, changes by −0.06% when squeezed and by +0.06% when stretched, so d ln m/d ln V is 0.06.", "A slope of under 1 eV in the volume is within the method's error, so even its sign is unsure.", "Spin–orbit coupling may invert the bands, and these values, which leave it out, could then be far off."]}, "run_times": {"this_property": ["r²SCAN+rVV10 relaxation in a fixed cell, 6 runs (12 atoms, 108 k-points, spin-polarised): from 30 s (1 step) to 2.0 min (5 steps) on 16 vCPUs (Intel Xeon), summing to 6.7 min.", "r²SCAN+rVV10 single point with band energies, 3 runs (12 atoms, 108 k-points, bands at 55 k-points, spin-polarised): 54 to 67 s each on 16 vCPUs (Intel Xeon), summing to 2.9 min.", "Together these used 2.6 vCPU-hours."]}}